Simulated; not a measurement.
{"formula": "BaTiO3", "space_group": "P6_3/mmc", "property": "band gap", "method": {"name": "HSE06, without phonons or spin–orbit coupling, but for the values that name the coupling", "program": "dft", "known_error": "In our tests on 25 oxides of early transition metals to which it gave 2 to 4 eV, HSE06 missed the measured gap, mostly an edge of absorption, by 0.4 eV on average, and was usually too wide."}, "notes": ["The remaining notes are on the crystal's structure and ground state.", "A crystal with this formula and space group has been made, but this one began from another, predicted structure, and needn't have the same arrangement of atoms.", "The crystal lies 33 meV per atom above another structure of this formula, a measured one (COD 9016624) in space group R3m."], "values": {"band_gap_eV": 3.32, "gap_type": "direct", "valence_top_at": "Γ", "conduction_bottom_at": "Γ", "least_direct_gap_eV": 3.32, "band_gap_with_spin_orbit_eV": 3.31}, "measured": ["Measured on BaTiO3 (tetragonal, P4mm): band gap 3.2 eV (approximate).", "Measured on BaTiO3 (P4mm): band gap 3.1 eV (single crystal).", "Measured on BaTiO3 (tetragonal, P4mm): band gap 3.3 eV.", "Measured on BaTiO3 (P4mm): smallest direct gap 3.05 eV (298 K, optical absorption).", "Measured on BaTiO3 (tetragonal, P4mm): smallest direct gap 3.13 eV (single crystal, 298 K, from k^2 extrapolation, optical absorption edge).", "Measured on BaTiO3 (tetragonal, P4mm): smallest direct gap 3.05 eV (single crystal, 298 K, from k^2 extrapolation, optical absorption edge)."], "structure": {"cell": {"a": 5.757, "c": 9.467}, "sites": [["Ba", "2a", 0, 0, 0], ["Ba", "2c", "1/3", "2/3", 0.25], ["Ti", "4f", "1/3", "2/3", 0.6113], ["O", "6g", 0.5, 0, 0], ["O", "6h", 0.8149, 0.6298, 0.25]], "relaxed_in": "r²SCAN", "starting_structure": "a calculated one from the Alexandria database"}, "ground_state": {"method": "r²SCAN", "program": "dft", "energy_above_hull_meV_per_atom": 33, "band_gap_eV": 2.25, "magnetic_order": "none"}, "notes_on_the_results": {"notes": ["The gap with spin–orbit coupling is HSE06's, less the 0.01 eV that the coupling takes from the gap in r²SCAN on this structure."]}, "run_times": {"this_property": ["HSE06 single point with band energies (20 atoms, 48 k-points, bands at 4 k-points): 23 s on 16 vCPUs (AMD EPYC).", "r²SCAN+SOC single point with band energies (20 atoms, 48 k-points, with a search for the band edges over many further k-points): 15 s on 16 vCPUs (AMD EPYC).", "Together these used 10 vCPU-minutes.", "Of these, the runs added for a study of the band edges with spin–orbit coupling (methods run: r²SCAN+SOC) used 4.0 vCPU-minutes.", "A calculation may also rest on runs that weren't added for it."]}}